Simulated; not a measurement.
{"formula": "Y3Fe", "space_group": "Cmcm", "property": "Bader charges", "method": {"name": "r²SCAN, with Bader's analysis of the density", "program": "our DFT code", "known_error": "In our tests on over 100 crystals, our DFT code's and VASP's mean charges of an element differed by 0.01 e in the median, and by about 0.3 e at most, in perchlorates, where our DFT code's match a calculation with all the electrons."}, "notes": ["Sites are numbered by element in the order of the structure's list, and are given only where an element's atoms differ by 0.05 e or more.", "A Bader charge is not an oxidation state: in a salt it's usually smaller, and in an alloy it also counts how the atoms share the space.", "Our own script averages the atoms' charges, and gives any maximum of the density on a bond between two like atoms of a non-metal or metalloid to those atoms.", "Electrons between the atoms, as in an electride, count as an atom's unless the density has a maximum there.", "The remaining notes are on the crystal's structure and ground state.", "r²SCAN puts the magnetic metals Cr, Fe and Co too low in energy beside many of their compounds, so one that has been made can seem unstable, most of all where that element is among its competing phases.", "r²SCAN can give a metal moments that are too large, or that the real one lacks, and can choose the wrong order."], "values": {"mean_charges_e": {"Y": 0.82, "Fe": -2.45}, "charges_of_unlike_sites_e": {"Y1": 0.58, "Y2": 0.93}, "mean_basin_volumes_Å3": {"Y": 24.8, "Fe": 34.8}}, "structure": {"cell": {"a": 3.831, "b": 12.4, "c": 9.181}, "sites": [["Y", "4c", 0, 0.0696, 0.25], ["Y", "8f", 0, 0.3567, 0.0621], ["Fe", "4c", 0, 0.7415, 0.25]], "relaxed_in": "r²SCAN", "starting_structure": "a calculated one from the Alexandria database"}, "ground_state": {"method": "r²SCAN", "program": "our DFT code", "energy_above_hull_meV_per_atom": 103, "magnetic_order": "antiferromagnetic"}, "run_times": {"this_property": ["Our DFT code, r²SCAN single point with Bader charges (8 atoms, 432 k-points, spin-polarised): 66 s on 16 vCPUs (AMD EPYC)."]}}